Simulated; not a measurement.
{"subject": "A step of wet etching: the Sn–O bond of Sn(OH)₃–OSn(OH)₃, attacked in water by two HF, with 3 further water molecules", "context": "The cluster is a free molecule that stands for one site of SnO₂, with no lattice to hold it. A metal starts with at most four neighbours here, fewer than it has in many solids, and so may react far more easily than its film. Its levels include its uptake of water, which is taken to be fast, so they aren't like for like with a nonmetal's. It can take up only the case's own few waters, which it shares with any second metal, so it may still have too few. The etchant is met in concentrated HF. Clusters and etchants are crossed systematically, so this needn't be a workable etch, and one step's rate isn't a film's etch rate.", "cluster_smiles": "[OH][Sn]([OH])([OH])[O:2][Sn:1]([OH])([OH])[OH]", "etchant_smiles": "[FH:3].F", "numbered_atoms": "1 is the centre, 2 leaves it, and 3 or an atom like it attacks. Protons on N, O, S and halogens are free to move, so the names are of the starting forms.", "total_charge": 0, "method": {"search": "A learned potential (OrbMol-v2), with a correction for the solvent that we fitted to DFT, searched at random for the complexes, intermediates and saddles, with protons passing directly or by way of the other molecules. It kept only paths on which the named etchant breaks the named bond, though a water may bind the centre too, and which leave the cluster's other bonds whole. So an attack by another of the molecules, on another bond or on a capping group may be faster. It also left out structures with a further bridge to a metal, which can be much lower. Most of that search ran on a quicker network that we taught to copy the potential, which then refined the lowest. A second search tried more of the waters on each metal, and other ways of sharing them and their protons, at the minima and saddles of the likelier paths, and a third did so again at those that then seemed to decide the barrier. DFT converged those that seemed clearly lower, and ωB97M-V chose among them. B3LYP-D4 binds each of a metal's ligands about 10 kJ/mol more weakly than ωB97M-V. That, and its liking for H₃O⁺, were then allowed for in choosing those forms, the paths and the side wells. All structures are closed shells, so no path by way of radicals, or of the solid's own electrons and holes, was searched.", "structures_and_vibrations": "B3LYP-D4 in PySCF, in a C-PCM continuum of water with SMD's radii (but at least 2 Å for metals), then converged the lowest candidates, followed each saddle downhill to both its ends by relaxations in short steps, and gave the vibrations, by differences of its forces. Its basis is def2-SVP on H to F, and def2-TZVP on heavier atoms without the main groups' f functions, with diffuse functions on N, chalcogens and halogens. Every structure, vibration and energy here is from DFT or beyond. ", "energies": "Final energies are single points by PySCF, in the def2-TZVPD basis with density fitting, in SMD's continuum of water at 25 °C, with SMD18's radii for Br and I and at least 2 Å for each metal. Elements past Kr have def2's scalar-relativistic core potentials, and there is no other relativity, no spin–orbit coupling and no counterpoise correction. The second continuum is C-PCM, with 1.2 times the van der Waals radii (1.32 Å for H, and at least 2.4 Å for metals) and no surface tensions. The values in a vacuum are on the same structures. There most ions with two or more negative charges don't bind their last electrons, which only the basis holds in. CCSD(T) is a composite estimate of its basis limit in a vacuum, with ωB97M-V's solvation energy added: Hartree–Fock in quadruple zeta, MP2's correlation extrapolated from triple and quadruple zeta (both by PySCF), and Psi4's DLPNO-CCSD(T) less its local MP2 in triple zeta, with its normal cut-offs, but for a tight one on pairs and looser ones on triples. The bases are jun-cc-pV(n+d)Z for H, B to F and Al to Cl, cc-pwCVnZ for the d block, and aug-cc-pwCVnZ less its highest diffuse shell for the heavier p block, with core potentials from Cu on. The d block's outer cores and the heavier p block's d shells are correlated, and other cores are frozen. On 14 small reactions of ours, the local approximation was 0.014 eV (0.6% of their mean size) from canonical CCSD(T) on average, and at most 0.04 eV (3%), and bound every complex a little too weakly.", "charges_and_bond_orders": "Charges, Wiberg's bond orders (both in intrinsic atomic orbitals) and frontier levels are ωB97M-V's in SMD. Atoms are numbered by their lines in that point's own structure, and angles are in degrees.", "free_energies": "A free energy adds to each method's energy the zero-point and thermal terms of a rigid rotor and harmonic oscillator, with Grimme's free-rotor entropy for soft modes, at 1 mol/L. Each state is the lowest arrangement that was found for it, with no symmetry number or entropy of conformers, so values are for one bond. Changes of conformer and of hydrogen bonds, the moves of protons away from an intermediate's centre or within the reactants' and products' complexes, and a metal's uptake of water are all taken to be fast.", "barriers_and_rates": "The barrier is the largest rise in free energy along the path, from the separate reactants, their complex, or any intermediate that is reached before that rise's top. B3LYP-D4, with estimated thermal terms, judges which minima off the path are so reached. But where such a minimum seemed deep enough to raise the barrier, and its way in lay within about 30 kJ/mol of that top, ωB97M-V at 25 °C settles it for all methods. Every method's barrier is along the path that is lowest by ωB97M-V, which needn't be its own lowest. Rates are Eyring's, with no tunnelling or recrossing. The continuum is that of pure water at 25 °C at every temperature, which is a rough stand-in for a hot or concentrated bath, and its own entropy is counted in the energy. Bringing molecules together costs a gas's entropy here, so a barrier from the separate reactants probably grows too fast with temperature, by roughly 15 kJ/mol in 100 K, and these rates give no reliable activation energy."}, "known_errors": "These calculations missed their check against measurements, in every method. On 31 measured rates of molecules in water, ωB97M-V's barriers are 13 kJ/mol (17%) off on average, which is over a hundredfold in rate. It orders 49 of 53 clearly different pairs of molecules' rates rightly, but its differences are about as far off as the measured ones are large. Against 19 etch rates of Si, Ge and their compounds, each taken as one site's barrier, it's 27 kJ/mol (30%) off, and orders only 16 of 21 clear pairs rightly, so it doesn't predict selectivities. Its 22 activation energies are 30 kJ/mol (51%) too low on average. No molecule tested an oxidation, fluoride's attack on Si, or any bond of Si or Ge but Si–O, and nothing tested HfO₂, ZrO₂, a low-k film or any III–V compound but AlN. For metals, ωB97M-V's barriers are 15 kJ/mol (29%) too low on average for eight exchanges on dissolved Al and Ga. Against nine etch rates of metals' oxides they are 44 (54%) too low, and order only 8 of 14 clear pairs rightly. In our own tests, three new searches in place of the one, with an earlier and less thorough way of following them up, moved 102 barriers by 4 kJ/mol (6%) on average, 13 of them by over 10, and by at most 26. Converging and vibrating the structures again in a triple-zeta basis on every atom moved 21 smaller cases' barriers by 1.2 kJ/mol (1.4%) on average, and by at most 4. The forces leave out the grid's response. Adding it, on a finer grid, moved 34 structures' free energies by 0.3 kJ/mol on average (0.4% of a typical barrier), and by at most 3.", "separate_reactants": {"about": "The zero of every level is the cluster alone at 1 mol/L, and the etchant together with its waters at 1 mol/L, each in the continuum. That leaves out the coming together of HF and HF from a dilute bath, whose free energy is +4 kJ/mol by ωB97M-V at 1 mol/L, from three waters round each. Its metal has taken up no more water there, so the other levels include any that it then binds.", "cluster": {"centre": "Sn6", "centre's_charge": 2.04, "centre's_neighbours": [{"atoms": "Sn6–O5", "group": "O(Sn), which leaves", "length_ang": 1.967, "bond_order": 0.71, "charge": -1.03, "hydrogen_bonds_accepted": 0}, {"atoms": "Sn6–O7", "group": "OH", "length_ang": 1.975, "bond_order": 0.72, "charge": -0.91, "hydrogen_bonds_accepted": 0, "angle_from_the_leaving_atom": 105}, {"atoms": "Sn6–O8", "group": "OH", "length_ang": 1.995, "bond_order": 0.66, "charge": -0.9, "hydrogen_bonds_accepted": 1, "angle_from_the_leaving_atom": 103}, {"atoms": "Sn6–O9", "group": "OH", "length_ang": 1.979, "bond_order": 0.71, "charge": -0.91, "hydrogen_bonds_accepted": 0, "angle_from_the_leaving_atom": 114}], "highest_filled_eV": -11.376, "lowest_empty_eV": -0.592}, "etchant_with_its_waters": {"molecules": "2 HF + 3 H₂O", "highest_filled_eV": -11.835}}, "mechanism": "binding first: the metal takes a new group, beside its waters or in place of one, and the bond breaks afterwards", "lowest_path_found": [{"point": "the reactants' complex", "molecules": "Sn₂H₁₃O₁₀⁺ + HF₂⁻", "free_energy_at_25_C_kJ_per_mol": {"ωB97M-V": -80.1, "PBE0-D3(BJ)": -64.6, "r²SCAN-D4": -90.4, "LC-ωPBE-D3(BJ)": -76.6, "ωB97M-V in C-PCM": -81.2}, "energy_without_thermal_terms_by_ωB97M-V_kJ_per_mol": -162.2, "centre": "Sn6", "centre's_charge": 2.0, "centre's_neighbours": [{"atoms": "Sn6–O5", "group": "OH(Sn), which leaves", "length_ang": 2.153, "bond_order": 0.39, "charge": -0.86, "hydrogen_bonds_accepted": 0}, {"atoms": "Sn6–O7", "group": "OH", "length_ang": 2.021, "bond_order": 0.58, "charge": -0.87, "hydrogen_bonds_accepted": 1, "angle_from_the_leaving_atom": 83}, {"atoms": "Sn6–O9", "group": "OH", "length_ang": 2.023, "bond_order": 0.63, "charge": -0.95, "hydrogen_bonds_accepted": 0, "angle_from_the_leaving_atom": 176}, {"atoms": "Sn6–O12", "group": "OH", "length_ang": 2.026, "bond_order": 0.57, "charge": -0.88, "hydrogen_bonds_accepted": 1, "angle_from_the_leaving_atom": 83}, {"atoms": "Sn6–O13", "group": "OH", "length_ang": 1.993, "bond_order": 0.69, "charge": -0.94, "hydrogen_bonds_accepted": 0, "angle_from_the_leaving_atom": 88}]}, {"point": "saddle 1", "what": "Between the two ends of its descents, Sn6–F10 forms and H17 moves from F10 to F11.", "unstable_mode_per_cm": "65i", "that_mode_mostly_changes": ["Sn6–F10"], "free_energy_at_25_C_kJ_per_mol": {"ωB97M-V": -71.4, "PBE0-D3(BJ)": -54.2, "r²SCAN-D4": -81.0, "LC-ωPBE-D3(BJ)": -67.5, "ωB97M-V in C-PCM": -75.9}, "energy_without_thermal_terms_by_ωB97M-V_kJ_per_mol": -148.8, "centre": "Sn6", "centre's_charge": 1.98, "centre's_neighbours": [{"atoms": "Sn6–O5", "group": "OH(Sn), which leaves", "length_ang": 2.166, "bond_order": 0.37, "charge": -0.85, "hydrogen_bonds_accepted": 0}, {"atoms": "Sn6–O7", "group": "OH", "length_ang": 2.031, "bond_order": 0.57, "charge": -0.87, "hydrogen_bonds_accepted": 1, "angle_from_the_leaving_atom": 86}, {"atoms": "Sn6–O9", "group": "OH", "length_ang": 2.023, "bond_order": 0.63, "charge": -0.95, "hydrogen_bonds_accepted": 0, "angle_from_the_leaving_atom": 174}, {"atoms": "Sn6–F10", "group": "FH", "length_ang": 3.14, "bond_order": 0.04, "charge": -0.59, "hydrogen_bonds_accepted": 1, "angle_from_the_leaving_atom": 77}, {"atoms": "Sn6–O12", "group": "OH", "length_ang": 2.021, "bond_order": 0.58, "charge": -0.87, "hydrogen_bonds_accepted": 1, "angle_from_the_leaving_atom": 84}, {"atoms": "Sn6–O13", "group": "OH", "length_ang": 1.995, "bond_order": 0.67, "charge": -0.93, "hydrogen_bonds_accepted": 0, "angle_from_the_leaving_atom": 82}], "other_changing_bonds": [{"atoms": "F10–H17", "length_ang": 1.062, "bond_order": 0.49}, {"atoms": "F11–H17", "length_ang": 1.243, "bond_order": 0.32}]}, {"point": "intermediate 1", "what": "an intermediate with the bond whole, and a new group other than water on the metal", "molecules": "Sn₂H₁₄O₁₀F⁺ + F⁻", "free_energy_at_25_C_kJ_per_mol": {"ωB97M-V": -134.5, "PBE0-D3(BJ)": -111.3, "r²SCAN-D4": -146.0, "LC-ωPBE-D3(BJ)": -131.0, "ωB97M-V in C-PCM": -143.6}, "energy_without_thermal_terms_by_ωB97M-V_kJ_per_mol": -219.1, "centre": "Sn6", "centre's_charge": 2.02, "centre's_neighbours": [{"atoms": "Sn6–O5", "group": "OH(Sn), which leaves", "length_ang": 2.102, "bond_order": 0.42, "charge": -0.85, "hydrogen_bonds_accepted": 0}, {"atoms": "Sn6–O7", "group": "OH", "length_ang": 2.042, "bond_order": 0.53, "charge": -0.87, "hydrogen_bonds_accepted": 1, "angle_from_the_leaving_atom": 90}, {"atoms": "Sn6–O9", "group": "OH₂", "length_ang": 2.178, "bond_order": 0.36, "charge": -0.73, "hydrogen_bonds_accepted": 0, "angle_from_the_leaving_atom": 84}, {"atoms": "Sn6–F10", "group": "F", "length_ang": 2.005, "bond_order": 0.48, "charge": -0.67, "hydrogen_bonds_accepted": 0, "angle_from_the_leaving_atom": 86}, {"atoms": "Sn6–O12", "group": "OH", "length_ang": 2.007, "bond_order": 0.65, "charge": -0.94, "hydrogen_bonds_accepted": 0, "angle_from_the_leaving_atom": 178}, {"atoms": "Sn6–O13", "group": "OH₂", "length_ang": 2.139, "bond_order": 0.39, "charge": -0.75, "hydrogen_bonds_accepted": 0, "angle_from_the_leaving_atom": 83}]}, {"point": "saddle 2", "what": "Between the two ends of its descents, Sn6–F11 forms and H16 moves from F11 to O3.", "unstable_mode_per_cm": "73i", "that_mode_mostly_changes": ["Sn6–F11"], "free_energy_at_25_C_kJ_per_mol": {"ωB97M-V": -102.9, "PBE0-D3(BJ)": -81.8, "r²SCAN-D4": -110.0, "LC-ωPBE-D3(BJ)": -97.3, "ωB97M-V in C-PCM": -115.1}, "energy_without_thermal_terms_by_ωB97M-V_kJ_per_mol": -182.2, "centre": "Sn6", "centre's_charge": 2.02, "centre's_neighbours": [{"atoms": "Sn6–O5", "group": "OH(Sn), which leaves", "length_ang": 2.126, "bond_order": 0.4, "charge": -0.85, "hydrogen_bonds_accepted": 0}, {"atoms": "Sn6–O7", "group": "OH", "length_ang": 1.989, "bond_order": 0.69, "charge": -0.93, "hydrogen_bonds_accepted": 0, "angle_from_the_leaving_atom": 91}, {"atoms": "Sn6–O8", "group": "OH", "length_ang": 2.009, "bond_order": 0.59, "charge": -0.86, "hydrogen_bonds_accepted": 1, "angle_from_the_leaving_atom": 87}, {"atoms": "Sn6–O9", "group": "OH", "length_ang": 2.007, "bond_order": 0.62, "charge": -0.89, "hydrogen_bonds_accepted": 1, "angle_from_the_leaving_atom": 87}, {"atoms": "Sn6–F10", "group": "F", "length_ang": 2.02, "bond_order": 0.47, "charge": -0.68, "hydrogen_bonds_accepted": 0, "angle_from_the_leaving_atom": 176}, {"atoms": "Sn6–F11", "group": "FH", "length_ang": 2.929, "bond_order": 0.06, "charge": -0.58, "hydrogen_bonds_accepted": 0, "angle_from_the_leaving_atom": 73}], "other_changing_bonds": [{"atoms": "O3–H16", "length_ang": 1.326, "bond_order": 0.32}, {"atoms": "F11–H16", "length_ang": 1.055, "bond_order": 0.5}]}, {"point": "intermediate 2", "what": "an intermediate with the bond whole, and a new group other than water on the metal", "molecules": "Sn₂H₁₂O₉F₂ + H₂O", "free_energy_at_25_C_kJ_per_mol": {"ωB97M-V": -161.7, "PBE0-D3(BJ)": -136.4, "r²SCAN-D4": -171.1, "LC-ωPBE-D3(BJ)": -155.9, "ωB97M-V in C-PCM": -175.2}, "energy_without_thermal_terms_by_ωB97M-V_kJ_per_mol": -251.7, "centre": "Sn6", "centre's_charge": 2.04, "centre's_neighbours": [{"atoms": "Sn6–O5", "group": "OH(Sn), which leaves", "length_ang": 2.126, "bond_order": 0.4, "charge": -0.86, "hydrogen_bonds_accepted": 0}, {"atoms": "Sn6–O7", "group": "OH₂", "length_ang": 2.174, "bond_order": 0.35, "charge": -0.74, "hydrogen_bonds_accepted": 0, "angle_from_the_leaving_atom": 90}, {"atoms": "Sn6–O8", "group": "OH", "length_ang": 2.039, "bond_order": 0.55, "charge": -0.88, "hydrogen_bonds_accepted": 1, "angle_from_the_leaving_atom": 84}, {"atoms": "Sn6–O9", "group": "OH", "length_ang": 2.031, "bond_order": 0.58, "charge": -0.9, "hydrogen_bonds_accepted": 1, "angle_from_the_leaving_atom": 89}, {"atoms": "Sn6–F10", "group": "F", "length_ang": 2.007, "bond_order": 0.47, "charge": -0.68, "hydrogen_bonds_accepted": 0, "angle_from_the_leaving_atom": 176}, {"atoms": "Sn6–F11", "group": "F", "length_ang": 2.006, "bond_order": 0.47, "charge": -0.68, "hydrogen_bonds_accepted": 0, "angle_from_the_leaving_atom": 90}]}, {"point": "saddle 3", "what": "Between the two ends of its descents, Sn6–O5 breaks.", "unstable_mode_per_cm": "78i", "that_mode_mostly_changes": ["O5–Sn6"], "free_energy_at_25_C_kJ_per_mol": {"ωB97M-V": -98.2, "PBE0-D3(BJ)": -72.7, "r²SCAN-D4": -104.1, "LC-ωPBE-D3(BJ)": -86.8, "ωB97M-V in C-PCM": -100.5}, "energy_without_thermal_terms_by_ωB97M-V_kJ_per_mol": -193.9, "centre": "Sn6", "centre's_charge": 2.04, "centre's_neighbours": [{"atoms": "Sn6–O5", "group": "OH(Sn), which leaves", "length_ang": 3.162, "bond_order": 0.05, "charge": -0.93, "hydrogen_bonds_accepted": 0}, {"atoms": "Sn6–O7", "group": "OH", "length_ang": 2.015, "bond_order": 0.61, "charge": -0.88, "hydrogen_bonds_accepted": 2, "angle_from_the_leaving_atom": 62}, {"atoms": "Sn6–O8", "group": "OH", "length_ang": 2.015, "bond_order": 0.6, "charge": -0.86, "hydrogen_bonds_accepted": 1, "angle_from_the_leaving_atom": 72}, {"atoms": "Sn6–O9", "group": "OH", "length_ang": 1.989, "bond_order": 0.68, "charge": -0.93, "hydrogen_bonds_accepted": 0, "angle_from_the_leaving_atom": 176}, {"atoms": "Sn6–F10", "group": "F", "length_ang": 2.036, "bond_order": 0.41, "charge": -0.64, "hydrogen_bonds_accepted": 1, "angle_from_the_leaving_atom": 89}, {"atoms": "Sn6–F11", "group": "F", "length_ang": 2.016, "bond_order": 0.47, "charge": -0.68, "hydrogen_bonds_accepted": 0, "angle_from_the_leaving_atom": 84}]}, {"point": "the products' complex", "molecules": "SnH₈O₆ + SnH₆O₄F₂", "free_energy_at_25_C_kJ_per_mol": {"ωB97M-V": -135.2, "PBE0-D3(BJ)": -109.8, "r²SCAN-D4": -145.9, "LC-ωPBE-D3(BJ)": -129.8, "ωB97M-V in C-PCM": -143.2}, "energy_without_thermal_terms_by_ωB97M-V_kJ_per_mol": -218.1, "centre": "Sn6", "centre's_charge": 2.05, "centre's_neighbours": [{"atoms": "Sn6–O5", "group": "OH(Sn), which leaves", "length_ang": 4.042, "bond_order": 0, "charge": -0.87, "hydrogen_bonds_accepted": 1}, {"atoms": "Sn6–O7", "group": "OH₂", "length_ang": 2.167, "bond_order": 0.36, "charge": -0.74, "hydrogen_bonds_accepted": 0}, {"atoms": "Sn6–O8", "group": "OH", "length_ang": 2.012, "bond_order": 0.62, "charge": -0.95, "hydrogen_bonds_accepted": 0}, {"atoms": "Sn6–O9", "group": "OH₂", "length_ang": 2.155, "bond_order": 0.36, "charge": -0.74, "hydrogen_bonds_accepted": 0}, {"atoms": "Sn6–F10", "group": "F", "length_ang": 2.011, "bond_order": 0.47, "charge": -0.68, "hydrogen_bonds_accepted": 0}, {"atoms": "Sn6–F11", "group": "F", "length_ang": 2.011, "bond_order": 0.47, "charge": -0.68, "hydrogen_bonds_accepted": 0}, {"atoms": "Sn6–O12", "group": "OH", "length_ang": 2.038, "bond_order": 0.55, "charge": -0.87, "hydrogen_bonds_accepted": 1}]}], "barrier": {"at_25_C_kJ_per_mol": {"ωB97M-V": 63.5, "PBE0-D3(BJ)": 63.7, "r²SCAN-D4": 67.0, "LC-ωPBE-D3(BJ)": 69.1, "ωB97M-V in C-PCM": 74.7}, "range_over_the_methods_kJ_per_mol": 11.2, "that_range_as_percent_of_ωB97M-V's_barrier": 18, "by_ωB97M-V_it_runs": "from intermediate 2 to saddle 3", "its_parts_by_ωB97M-V_kJ_per_mol": {"energy_in_a_vacuum": 52.8, "the_continuum": 4.9, "zero_point_energy": 4.5, "thermal_enthalpy": -1.5, "minus_T_times_entropy": 2.8}, "the_same_rise_by_the_structures'_B3LYP-D4_kJ_per_mol": 68.0}, "rates": [{"celsius": 25, "barrier_by_ωB97M-V_kJ_per_mol": 63.5, "log10_of_the_rate_per_second_with_1_mol_per_L_of_etchant_with_its_parts_together": {"ωB97M-V": 1.7, "PBE0-D3(BJ)": 1.6, "r²SCAN-D4": 1.1, "LC-ωPBE-D3(BJ)": 0.7, "ωB97M-V in C-PCM": -0.3}}, {"celsius": 80, "barrier_by_ωB97M-V_kJ_per_mol": 64.1, "log10_of_the_rate_per_second_with_1_mol_per_L_of_etchant_with_its_parts_together": {"ωB97M-V": 3.4, "PBE0-D3(BJ)": 3.4, "r²SCAN-D4": 2.9, "LC-ωPBE-D3(BJ)": 2.6, "ωB97M-V in C-PCM": 1.7}}], "another_path": {"mechanism": "binding first: the metal takes a new group, beside its waters or in place of one, and the bond breaks afterwards", "points": ["the reactants' complex", "saddle 1", "intermediate 1", "saddle 2", "intermediate 2", {"point": "saddle 4", "what": "Between the two ends of its descents, H21 moves from O14 to O5 and H27 moves from O3 to O14.", "unstable_mode_per_cm": "549i", "that_mode_mostly_changes": ["O14–H21", "O5–H21"], "free_energy_at_25_C_kJ_per_mol": {"ωB97M-V": -105.8, "PBE0-D3(BJ)": -87.0, "r²SCAN-D4": -124.9, "LC-ωPBE-D3(BJ)": -101.5, "ωB97M-V in C-PCM": -110.0}, "energy_without_thermal_terms_by_ωB97M-V_kJ_per_mol": -188.2, "centre": "Sn6", "centre's_charge": 2.04, "centre's_neighbours": [{"atoms": "Sn6–O5", "group": "OH₂(Sn), which leaves", "length_ang": 2.211, "bond_order": 0.33, "charge": -0.73, "hydrogen_bonds_accepted": 0}, {"atoms": "Sn6–O7", "group": "OH", "length_ang": 2.044, "bond_order": 0.54, "charge": -0.88, "hydrogen_bonds_accepted": 1, "angle_from_the_leaving_atom": 87}, {"atoms": "Sn6–O8", "group": "OH₂", "length_ang": 2.152, "bond_order": 0.37, "charge": -0.74, "hydrogen_bonds_accepted": 0, "angle_from_the_leaving_atom": 83}, {"atoms": "Sn6–O9", "group": "OH", "length_ang": 2.011, "bond_order": 0.63, "charge": -0.95, "hydrogen_bonds_accepted": 0, "angle_from_the_leaving_atom": 174}, {"atoms": "Sn6–F10", "group": "F", "length_ang": 2.0, "bond_order": 0.47, "charge": -0.67, "hydrogen_bonds_accepted": 0, "angle_from_the_leaving_atom": 85}, {"atoms": "Sn6–F11", "group": "F", "length_ang": 2.005, "bond_order": 0.47, "charge": -0.68, "hydrogen_bonds_accepted": 0, "angle_from_the_leaving_atom": 85}], "other_changing_bonds": [{"atoms": "Sn2–O5", "length_ang": 2.451, "bond_order": 0.2}, {"atoms": "O3–H27", "length_ang": 1.6, "bond_order": 0.16}, {"atoms": "O5–H21", "length_ang": 1.183, "bond_order": 0.45}, {"atoms": "O14–H21", "length_ang": 1.244, "bond_order": 0.39}]}, {"point": "intermediate 3", "what": "an intermediate with the bond whole, and a new group other than water on the metal", "molecules": "Sn₂H₁₂O₉F₂ + H₂O", "free_energy_at_25_C_kJ_per_mol": {"ωB97M-V": -110.3, "PBE0-D3(BJ)": -88.5, "r²SCAN-D4": -122.0, "LC-ωPBE-D3(BJ)": -104.2, "ωB97M-V in C-PCM": -116.4}, "energy_without_thermal_terms_by_ωB97M-V_kJ_per_mol": -195.1, "centre": "Sn6", "centre's_charge": 2.05, "centre's_neighbours": [{"atoms": "Sn6–O5", "group": "OH₂(Sn), which leaves", "length_ang": 2.224, "bond_order": 0.31, "charge": -0.69, "hydrogen_bonds_accepted": 0}, {"atoms": "Sn6–O7", "group": "OH", "length_ang": 2.039, "bond_order": 0.54, "charge": -0.88, "hydrogen_bonds_accepted": 1, "angle_from_the_leaving_atom": 85}, {"atoms": "Sn6–O8", "group": "OH₂", "length_ang": 2.155, "bond_order": 0.37, "charge": -0.73, "hydrogen_bonds_accepted": 0, "angle_from_the_leaving_atom": 81}, {"atoms": "Sn6–O9", "group": "OH", "length_ang": 2.008, "bond_order": 0.64, "charge": -0.95, "hydrogen_bonds_accepted": 0, "angle_from_the_leaving_atom": 174}, {"atoms": "Sn6–F10", "group": "F", "length_ang": 1.996, "bond_order": 0.48, "charge": -0.67, "hydrogen_bonds_accepted": 0, "angle_from_the_leaving_atom": 85}, {"atoms": "Sn6–F11", "group": "F", "length_ang": 2.002, "bond_order": 0.48, "charge": -0.68, "hydrogen_bonds_accepted": 0, "angle_from_the_leaving_atom": 85}]}, {"point": "saddle 5", "what": "Between the two ends of its descents, Sn6–O5 breaks.", "unstable_mode_per_cm": "44i", "that_mode_mostly_changes": ["O5–Sn6"], "free_energy_at_25_C_kJ_per_mol": {"ωB97M-V": -93.9, "PBE0-D3(BJ)": -69.1, "r²SCAN-D4": -100.8, "LC-ωPBE-D3(BJ)": -84.7, "ωB97M-V in C-PCM": -98.7}, "energy_without_thermal_terms_by_ωB97M-V_kJ_per_mol": -182.6, "centre": "Sn6", "centre's_charge": 2.04, "centre's_neighbours": [{"atoms": "Sn6–O5", "group": "OH₂(Sn), which leaves", "length_ang": 2.785, "bond_order": 0.08, "charge": -0.7, "hydrogen_bonds_accepted": 0}, {"atoms": "Sn6–O7", "group": "OH", "length_ang": 2.01, "bond_order": 0.63, "charge": -0.92, "hydrogen_bonds_accepted": 0, "angle_from_the_leaving_atom": 66}, {"atoms": "Sn6–O8", "group": "OH", "length_ang": 2.022, "bond_order": 0.58, "charge": -0.86, "hydrogen_bonds_accepted": 1, "angle_from_the_leaving_atom": 76}, {"atoms": "Sn6–O9", "group": "OH", "length_ang": 1.995, "bond_order": 0.66, "charge": -0.94, "hydrogen_bonds_accepted": 0, "angle_from_the_leaving_atom": 172}, {"atoms": "Sn6–F10", "group": "F", "length_ang": 2.016, "bond_order": 0.46, "charge": -0.68, "hydrogen_bonds_accepted": 0, "angle_from_the_leaving_atom": 88}, {"atoms": "Sn6–F11", "group": "F", "length_ang": 2.044, "bond_order": 0.4, "charge": -0.63, "hydrogen_bonds_accepted": 1, "angle_from_the_leaving_atom": 82}]}, "the products' complex"], "barrier_at_25_C_kJ_per_mol": {"ωB97M-V": 67.8, "PBE0-D3(BJ)": 67.3, "r²SCAN-D4": 70.3, "LC-ωPBE-D3(BJ)": 71.2, "ωB97M-V in C-PCM": 76.6}}, "net_reaction": {"about": "That bond's reaction with the neutral reagent, between separate molecules in the continuum with no explicit water, each at 1 mol/L but for water, which is pure. Against eight measured equilibria, ωB97M-V's net reactions are 28 kJ/mol (109%) too favourable for the four in which HF replaces a borate's OH, and 6 (47%) off on average for the rest. Against the NBS tables (Wagman et al., J. Phys. Chem. Ref. Data 11, Suppl. 2, 1982), ωB97M-V in SMD hydrates a lone HF 14 kJ/mol (43%) too weakly, and a water 4 kJ/mol (16%) too strongly, which by itself makes the side with HF too high.", "smiles": "F + [OH][Sn]([OH])([OH])[O][Sn]([OH])([OH])[OH] >> [OH][Sn]([OH])([OH])[F] + [OH][Sn]([OH])([OH])[OH]", "free_energy_at_25_C_kJ_per_mol": {"ωB97M-V": -36.4, "PBE0-D3(BJ)": -34.4, "r²SCAN-D4": -37.4, "LC-ωPBE-D3(BJ)": -36.9, "CCSD(T)": -28.8, "ωB97M-V in C-PCM": -29.8}, "energy_without_thermal_terms_by_ωB97M-V_kJ_per_mol": -13.9}, "starts_in_the_search": 10154, "series": ["M(OH)₃–OM(OH)₃, in which what changes is the element M", "Sn(OH)₃ bound to a metal through O, in which what changes is the group that leaves", "Sn(OH)₃–OSn(OH)₃ with each etchant"], "structures_ang": {"the separate cluster": ["O -0.421 2.334 -2.634", "Sn 0.180 0.632 -1.827", "O -1.184 -0.805 -1.900", "O 1.748 0.266 -2.974", "O 0.705 0.895 0.064", "Sn 0.072 -0.106 1.635", "O -0.636 1.274 2.857", "O -1.339 -1.302 0.886", "O 1.493 -1.067 2.622", "H -1.204 2.687 -2.177", "H -1.347 -1.128 -0.982", "H 2.152 -0.593 -2.761", "H -0.697 0.946 3.771", "H -1.331 -2.187 1.290", "H 1.810 -1.846 2.132"], "the reactants' complex": ["O -1.306 -1.849 -1.723", "Sn -0.269 -1.680 0.194", "O 1.468 -1.358 -1.067", "O -1.982 -1.960 1.196", "O -0.471 0.376 0.080", "Sn 0.855 2.061 0.275", "O 1.857 1.148 -1.225", "O 0.953 -1.280 1.944", "O 2.213 3.556 0.387", "F -2.840 1.355 -0.424", "F -3.261 -0.232 -2.012", "O 1.228 1.256 2.097", "O -0.707 3.258 -0.038", "O 0.331 -3.587 0.157", "H -0.731 -1.765 -2.504", "H 2.262 -1.858 -0.811", "H -3.088 0.570 -1.247", "H 1.733 -0.370 -1.175", "H 1.797 -1.762 1.976", "H 1.876 4.297 0.915", "H 2.740 1.523 -1.374", "H -1.410 0.671 -0.058", "H 2.005 1.657 2.519", "H -2.489 -1.136 1.273", "H -1.531 2.759 -0.205", "H 1.153 -0.282 2.085", "H -2.083 -1.218 -1.862", "H -0.302 -4.153 0.629"], "saddle 1": ["O -1.753 -1.752 -1.372", "Sn -0.438 -1.810 0.334", "O 1.142 -1.321 -1.054", "O -1.885 -2.209 1.664", "O -0.731 0.254 0.392", "Sn 0.569 1.985 0.470", "O 1.504 1.188 -1.147", "O 1.115 -1.490 1.831", "O 1.605 3.723 0.484", "F -0.679 2.199 -2.403", "F -1.989 0.323 -2.684", "O 1.408 1.039 2.047", "O -1.165 2.903 0.836", "O 0.091 -3.708 -0.012", "H -1.621 -2.478 -2.006", "H 1.982 -1.780 -0.882", "H -1.285 1.335 -2.522", "H 0.998 1.498 -1.926", "H 1.301 -0.493 1.998", "H 2.489 3.603 0.103", "H 1.349 -0.308 -1.142", "H -1.666 0.501 0.487", "H 2.272 1.411 2.291", "H -2.243 -1.397 2.057", "H -1.039 3.866 0.831", "H 0.918 -1.897 2.693", "H -1.823 -0.873 -1.914", "H -0.423 -4.313 0.546"], "intermediate 1": ["O -1.619 -2.055 -0.826", "Sn -0.148 -1.745 0.780", "O 1.147 -1.503 -0.960", "O -1.569 -1.863 2.206", "O -0.718 0.283 0.539", "Sn 0.240 2.048 -0.081", "O 1.380 0.959 -1.379", "O 1.389 -0.951 1.885", "O 1.693 1.543 1.461", "F -0.901 2.974 1.282", "F -2.084 -0.085 -2.244", "O 1.108 3.770 -0.635", "O -1.358 2.087 -1.503", "O 0.310 -3.708 0.829", "H -1.826 -1.220 -1.408", "H 0.828 -1.947 -1.763", "H -1.678 1.120 -1.852", "H 1.290 -0.499 -1.196", "H 1.637 0.533 1.695", "H 1.600 2.038 2.293", "H 2.307 1.248 -1.378", "H -1.680 0.391 0.606", "H 0.771 4.513 -0.110", "H -1.677 -2.780 2.501", "H -1.197 2.652 -2.277", "H 2.200 -1.481 1.829", "H -2.470 -2.399 -0.505", "H 1.026 -3.924 0.211"], "saddle 2": ["O -3.120 0.357 0.557", "Sn -1.571 -0.845 0.086", "O -1.195 -1.343 2.049", "O -1.538 -0.153 -1.991", "O -0.249 0.782 0.358", "Sn 1.768 1.184 0.898", "O 1.179 2.450 2.314", "O 2.101 -0.790 0.724", "O 1.944 2.121 -0.867", "F 3.712 1.445 1.383", "F 0.504 -0.129 3.192", "O 0.207 -1.984 -0.458", "O -2.556 -2.510 -0.477", "O 0.722 0.745 -2.838", "H 0.639 1.943 2.946", "H -0.242 -0.686 2.695", "H -1.834 -0.825 -2.629", "H -0.784 1.587 0.468", "H 1.193 1.282 -2.145", "H 2.858 2.395 -1.046", "H 1.056 -1.583 -0.048", "H -3.530 0.725 -0.242", "H 0.353 -2.053 -1.417", "H -0.644 0.217 -2.335", "H 3.043 -0.989 0.603", "H -3.513 -2.375 -0.379", "H 0.623 1.333 -3.603", "H -1.126 -2.299 2.200"], "intermediate 2": ["O -1.448 2.029 0.897", "Sn -1.768 0.225 -0.312", "O -2.246 1.345 -1.919", "O -3.700 -0.076 0.176", "O 0.293 0.405 -0.807", "Sn 2.016 -0.812 -0.540", "O 1.181 -1.575 1.317", "O 0.899 -2.216 -1.509", "O 2.815 0.654 0.616", "F 3.561 -2.065 -0.282", "F 2.793 -0.083 -2.239", "O -1.186 -0.758 1.389", "O -1.585 -1.620 -1.477", "O 0.927 2.083 1.927", "H -1.593 2.853 0.400", "H -1.459 1.551 -2.447", "H -4.287 0.268 -0.515", "H 0.186 -1.275 1.419", "H -2.135 -2.352 -1.150", "H 3.450 1.192 0.117", "H 0.549 1.341 -0.864", "H -0.505 2.085 1.291", "H 1.656 -1.275 2.110", "H -1.839 -1.422 1.662", "H 1.128 -3.121 -1.244", "H -0.610 -1.957 -1.506", "H 1.275 2.976 2.072", "H 1.632 1.598 1.416"], "saddle 3": ["O -1.510 2.394 1.022", "Sn -1.422 1.081 -0.793", "O -1.576 2.558 -2.150", "O -3.417 0.890 -0.826", "O 0.574 1.201 -0.648", "Sn 2.075 -1.550 -0.222", "O 1.932 -0.301 1.352", "O 1.208 -1.577 -2.040", "O 3.027 -3.247 0.191", "F 0.328 -2.379 0.416", "F 3.667 -0.549 -0.948", "O -1.488 -0.556 0.737", "O -1.137 -0.533 -2.224", "O -0.202 0.730 2.720", "H -1.022 1.979 1.784", "H -0.709 2.959 -2.319", "H -3.699 0.194 -0.213", "H 2.764 0.186 1.476", "H -0.219 -0.984 -2.160", "H 3.966 -3.188 -0.050", "H 0.904 1.003 0.248", "H -2.411 2.582 1.339", "H -0.869 -1.312 0.546", "H -1.182 -0.216 1.617", "H 1.772 -1.133 -2.697", "H -1.815 -1.230 -2.214", "H 0.649 0.363 2.372", "H -0.185 0.632 3.684"], "the products' complex": ["O -3.039 0.082 -1.632", "Sn -1.156 0.790 -1.375", "O -0.352 -1.228 -1.502", "O -0.768 1.240 -3.312", "O 0.721 1.460 -0.894", "Sn 1.880 -1.328 1.792", "O -0.283 -1.214 1.862", "O 1.810 -0.726 3.710", "O 1.884 0.742 1.195", "F 3.890 -1.396 1.764", "F 1.712 -3.288 2.209", "O 1.782 -1.670 -0.215", "O -1.425 0.679 0.659", "O -1.889 2.929 -1.147", "H -3.308 0.119 -2.564", "H -2.537 3.067 -0.435", "H -1.492 0.960 -3.894", "H -0.724 -2.030 1.571", "H 2.708 -0.667 4.074", "H 1.391 1.027 0.310", "H 2.156 -2.534 -0.450", "H -0.996 -1.925 -1.291", "H -0.747 -0.428 1.351", "H 0.508 -1.425 -0.957", "H 1.317 1.477 -1.659", "H -2.368 0.623 0.884", "H 1.611 1.356 1.897", "H -2.287 3.307 -1.951"], "saddle 4": ["O -0.193 -0.836 2.259", "Sn -1.669 0.053 0.904", "O -2.616 1.093 -0.594", "O -1.319 -1.506 -0.379", "O 0.417 0.948 -0.021", "Sn 2.246 -0.132 -0.634", "O 1.936 -1.344 0.982", "O 0.828 -1.386 -1.657", "O 3.862 -1.056 -1.393", "F 2.182 1.059 -2.240", "F 3.213 1.277 0.415", "O -1.426 1.697 2.043", "O -3.185 -0.888 1.839", "O -0.642 2.263 -1.748", "H -0.522 -1.650 2.677", "H -3.119 0.487 -1.162", "H -1.308 -2.352 0.100", "H 0.659 1.579 0.684", "H -0.094 -1.452 -1.159", "H 4.092 -1.836 -0.864", "H 0.009 1.620 -0.905", "H 0.695 -1.076 1.785", "H -1.888 2.448 1.638", "H 2.714 -1.363 1.563", "H 0.647 -1.110 -2.571", "H -3.538 -0.345 2.561", "H -1.549 1.882 -1.487", "H -0.432 1.926 -2.635"], "intermediate 3": ["O -0.257 -0.851 2.254", "Sn -1.792 -0.060 0.915", "O -2.650 0.915 -0.657", "O -1.260 -1.613 -0.292", "O 0.501 0.978 -0.055", "Sn 2.303 -0.185 -0.642", "O 1.860 -1.364 0.961", "O 0.814 -1.334 -1.693", "O 3.870 -1.213 -1.365", "F 2.327 1.013 -2.238", "F 3.321 1.165 0.431", "O -1.536 1.631 1.972", "O -3.303 -1.005 1.836", "O -0.723 2.332 -1.811", "H 0.636 -1.055 1.771", "H -3.047 0.280 -1.275", "H -1.135 -2.432 0.215", "H 0.696 1.592 0.676", "H -0.067 -1.453 -1.149", "H 4.056 -1.990 -0.815", "H 0.121 1.564 -0.823", "H -0.050 -0.257 2.995", "H -2.060 2.349 1.581", "H 2.635 -1.507 1.528", "H 0.576 -0.979 -2.566", "H -3.727 -0.427 2.492", "H -1.558 1.861 -1.529", "H -0.550 2.046 -2.721"], "saddle 5": ["O -0.144 -0.863 2.201", "Sn -1.702 0.082 0.955", "O -2.763 1.049 -0.476", "O -1.331 -1.546 -0.432", "O 0.127 0.849 -0.022", "Sn 2.410 -0.569 -0.753", "O 2.767 0.921 0.548", "O 0.899 -1.552 -1.668", "O 4.065 -1.649 -1.021", "F 2.583 0.658 -2.344", "F 1.895 -1.678 0.884", "O -1.750 1.658 2.202", "O -3.060 -1.171 1.757", "O -0.860 2.273 -1.929", "H -0.495 -1.597 2.736", "H -3.303 0.427 -0.989", "H -1.455 -2.430 -0.047", "H 0.790 1.293 0.550", "H 0.762 -1.208 -2.567", "H 4.582 -1.315 -1.773", "H -0.105 1.488 -0.783", "H 0.658 -1.217 1.711", "H -1.191 1.507 2.980", "H 3.181 1.673 0.094", "H -0.430 -1.554 -0.932", "H -3.559 -0.725 2.461", "H -0.848 3.234 -1.799", "H -1.722 1.961 -1.546"]}, "run_times": ["search by a learned potential (OrbMol-v2) plus a model of solvation (28 atoms): 770 s on 32 vCPUs (AMD EPYC).", "convergence of saddles, with the descents to their ends, by B3LYP-D4 in C-PCM water, in PySCF, 6 runs (28 atoms): 634 to 1,637 s each on 16 vCPUs (AMD EPYC, Intel Xeon).", "relaxation of the lowest candidates by B3LYP-D4 in C-PCM water, in PySCF, 6 runs (28 atoms): 607 to 904 s each on 16 vCPUs (AMD EPYC, Intel Xeon).", "search by a learned potential (OrbMol-v2) plus a model of solvation, 5 runs (13 to 28 atoms): 139 to 1,566 s each on 16 vCPUs (AMD EPYC).", "vibrations by B3LYP-D4 in C-PCM water, in PySCF, 11 runs (28 atoms): 706 to 1,558 s each on 32 vCPUs (AMD EPYC, Intel Xeon).", "def2-TZVPD single points in PySCF, in four functionals in SMD water, and in ωB97M-V also in C-PCM and a vacuum, 12 runs (28 atoms): 728 to 1,534 s each on 8 vCPUs (AMD EPYC, Intel Xeon).", "relaxation of the lowest candidates by B3LYP-D4 in C-PCM water, in PySCF (15 atoms): 288 s on 8 vCPUs (AMD EPYC).", "vibrations by B3LYP-D4 in C-PCM water, in PySCF (15 atoms): 254 s on 16 vCPUs (AMD EPYC).", "relaxation of the lowest candidates by B3LYP-D4 in C-PCM water, in PySCF, 5 runs (2 to 13 atoms): 12 to 132 s each on 4 vCPUs (AMD EPYC).", "vibrations by B3LYP-D4 in C-PCM water, in PySCF, 5 runs (2 to 13 atoms): 7 to 180 s each on 4 vCPUs (AMD EPYC, Intel Xeon).", "def2-TZVPD single points in PySCF, in four functionals in SMD water, and in ωB97M-V also in C-PCM and a vacuum, 6 runs (2 to 15 atoms): 11 to 378 s each on 4 vCPUs (AMD EPYC).", "search by a learned potential (OrbMol-v2) plus a model of solvation, 3 runs (2 to 9 atoms): 11 to 213 s each on 4 vCPUs (AMD EPYC)."]}